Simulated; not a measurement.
{"formula": "C3H10BF4N", "space_group": "P2_1/m", "property": "band gap", "method": {"name": "HSE06, without phonons or spin–orbit coupling, but for the values that name the coupling", "program": "dft", "known_error": "In our tests on crystals of molecules or rare-gas atoms, HSE06's gap was 2 to 4.6 eV narrower than our G₀W₀'s and 3.8 narrower than one measured band gap, though 0.3 above one edge of absorption."}, "notes": ["Coordinates of k are in the reciprocal axes of the conventional cell."], "structure": {"cell": {"a": 5.297, "b": 8.326, "c": 7.336, "beta": 104.1}, "sites": [["C", "2e", 0.1861, 0.25, 0.0791], ["C", "4f", 0.0682, 0.6024, 0.7372], ["H", "2e", 0.0203, 0.25, 0.9578], ["H", "2e", 0.244, 0.25, 0.3655], ["H", "4f", 0.0579, -0.0014, 0.2684], ["H", "4f", 0.1427, 0.6095, 0.612], ["H", "4f", 0.2278, 0.5975, 0.8626], ["H", "4f", 0.3026, 0.1426, 0.0794], ["B", "2e", 0.4773, 0.25, 0.7074], ["N", "2e", 0.0859, 0.25, 0.2518], ["F", "2e", 0.2049, 0.25, 0.6624], ["F", "2e", 0.5578, 0.25, 0.5368], ["F", "4f", 0.4268, 0.6128, 0.189]], "relaxed_in": "r²SCAN+rVV10", "starting_structure": "a measured one from the Crystallography Open Database"}, "values": {"band_gap_eV": 10.04, "gap_type": "indirect, but nearly direct", "valence_top_at": "zone-boundary point k = (0, 0, 0.5)", "conduction_bottom_at": "Γ", "least_direct_gap_eV": 10.06, "least_direct_gap_at": "Γ", "band_gap_with_spin_orbit_eV": 10.04}, "ground_state": {"method": "r²SCAN+rVV10", "program": "dft", "energy_above_hull_meV_per_atom": 76, "band_gap_eV": 8.53, "magnetic_order": "none"}, "notes_on_the_results": {"notes": ["Spin–orbit coupling doesn't change the gap in r²SCAN on this structure, and so is taken not to change HSE06's.", "The remaining notes are on the crystal's structure and ground state.", "Its volume ends 6% smaller than in the measured structure from which it began. The calculation leaves out thermal and zero-point expansion."]}, "run_times": {"this_property": ["HSE06 single point with band energies (38 atoms, 20 k-points, bands at 8 k-points): 14 s on 16 vCPUs (AMD EPYC).", "r²SCAN single point (38 atoms, 36 k-points): 15 s on 4 vCPUs (AMD EPYC).", "r²SCAN single point (38 atoms, 126 k-points): 10 s on 16 vCPUs (AMD EPYC).", "r²SCAN single point with band energies, 2 runs (38 atoms, 36 k-points): 6 s (bands at 21 k-points) and 12 s (bands at 95 k-points) on 16 vCPUs (AMD EPYC).", "r²SCAN+SOC single point with band energies (38 atoms, 36 k-points, with a search for the band edges over many further k-points): 11 s on 16 vCPUs (AMD EPYC).", "Together these used 15 vCPU-minutes.", "Of these, the runs added for a study of the band edges with spin–orbit coupling (methods run: r²SCAN, r²SCAN+SOC) used 11 vCPU-minutes.", "A calculation may also rest on runs that weren't added for it."]}}